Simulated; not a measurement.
{"material": "amorphous SiO₂/largely crystalline HfO₂ with an oxide layer of 75% Lu and 25% Nb", "family": "dipole layers between amorphous silica and largely crystalline hafnia", "design": {"dopant": "Lu", "codopant": "Nb", "share": 25}, "added_cations_1e14_per_cm2": {"Lu": 5.44, "Nb": 1.81}, "method": "Learned potentials made this structure. NEP89 quenched the two films, and PET-MAD relaxed them, and then, with every mass set to 25 u, melted the middle of the stack at 5000 K, held it at 3200 K for 4.5 ps, cooled it to 1400 K in 9 ps and then to 100 K, and relaxed it. r²SCAN at 500 eV (PAW, Γ point, dipole correction) then relaxed it for up to 12 steps, towards 0.12 eV/Å. Atoms tagged 0 stayed where the potentials put them, and those tagged 2 moved as one body. The undoped stacks' and crystalline oxides' values were calculated beforehand in the DFT code, with the same PAW files. A threshold shift is the vacuum step of a blank, which is the same stack with a layer of HfO₂, less this stack's.", "check_against_measurements": "This method missed its check: for six elements, differences between mean shifts were 0.32 V off, where 0.25 was allowed and predicting no change gives 0.44. That supports a large change's direction, and not its size. The other quantities are unchecked. No measured shift was compared for Lu. No measured shift was compared for Nb.", "limits": "There is no silicon channel, gate metal or fixed charge, and the layer was put at the interface by hand. The potentials have no explicit long-range electrostatics. PET-MAD's energies favour large dipoles more than r²SCAN's do, so it probably exaggerates differences between layers. The slab's free faces can set its gap. The melt's height is fixed by an assumed volume for each oxide, which the added thickness mostly repeats.", "note": "This is one small glass. Its step scatters from glass to glass by 0.6 to 1.2 V, depending on the layer, so only the mean of many is a prediction. A state's shares are as the DFT code divides it among the atoms, and another division would give other shares.", "zero_of_the_shifts": "The blank only adds HfO₂ to HfO₂, which should shift nothing, yet its vacuum step lies 0.26 ± 0.05 V from that of the stack with no layer, for an unknown cause. So the zero of these shifts is unsure by about that much, and those from the blank were mostly more negative than the measured ones. This layer's mean shift is negative from the blank and positive from the stack with no layer, so the calculation doesn't show which way it moves a threshold.", "threshold_shift_of_all_cells_V": {"mean": -0.088, "standard_error": 0.078, "cells": 126, "mean_from_the_stack_with_no_layer": 0.186}, "r2SCAN": {"vacuum_step_hafnia_less_silica_eV": -1.597, "slab_gap_eV": 3.612, "highest_filled_state_shares": {"O": 0.94, "Si": 0.0, "Hf": 0.04, "Lu": 0.01, "Nb": 0.02}, "lowest_empty_state_shares": {"O": 0.33, "Si": 0.0, "Hf": 0.09, "Lu": 0.03, "Nb": 0.55}, "threshold_shift_V": -0.025, "largest_force_left_eV_per_angstrom": 0.046, "dopants": {"Lu": {"effective_coordination_number": 5.61, "oxygen_bond_angstrom": 2.205, "share_of_its_oxygens_on_Si": 0.38, "share_of_its_oxygens_on_Hf": 0.62}, "Nb": {"effective_coordination_number": 5.04, "oxygen_bond_angstrom": 1.95, "share_of_its_oxygens_on_Si": 0.0, "share_of_its_oxygens_on_Hf": 0.82}}, "Si_O_Si_bridges": 41, "oxygens_on_one_Si": 15, "O_O_bonds": 0}, "structure_from_the_learned_potentials": {"cell_angstrom": [10.5, 10.5, 29.0], "elements": "O Si O Si O O O Si Si Si Si O O O O O O O Si O O O O O O O O Si Si O O O Si Si Si Si O O O O O Si O Si Si O O Si O O O Si Si Si O O Si O O O O O O O O O O Si Si O O Si O O O O Hf O Hf O Hf O O O O O O O Hf O O O O Hf O Hf Hf Hf Hf Hf O O O O O O O O Hf Hf O O O O O O O O Hf Hf O O Hf O Hf O O Hf O Hf O Hf O O Hf O Hf O Hf Hf O Hf O O Lu O Nb O O Lu Lu O O Lu O Nb O O O Lu Lu O O O O O", "tags": "1110001101110111100011001101110100101100111100011110000000010000010000011221121111111212211212212211222212111121112221121222222221121121221211221111111111111111111111", "positions_angstrom": [[8.46, 5.567, 12.423], [6.755, 2.04, 14.076], [7.131, 2.435, 10.15], [8.991, 2.382, 6.365], [5.299, 9.043, 7.265], [9.316, 6.219, 5.28], [9.086, 6.362, 15.646], [9.456, 10.015, 10.831], [4.609, 7.704, 7.848], [1.91, 4.576, 11.496], [6.558, 2.645, 11.632], [3.388, 1.917, 10.573], [9.418, 9.768, 7.627], [8.002, 8.251, 17.825], [9.534, 5.523, 9.891], [5.235, 6.511, 11.62], [4.317, 5.215, 9.473], [3.86, 3.095, 8.153], [1.38, 1.75, 6.724], [6.755, 5.609, 5.272], [6.302, 9.524, 16.23], [4.914, 7.673, 9.412], [10.026, 8.776, 5.278], [5.055, 3.831, 6.013], [7.552, 3.043, 12.922], [8.926, 0.697, 9.846], [8.08, 2.36, 7.719], [5.393, 6.241, 10.073], [1.397, 7.178, 12.602], [10.434, 7.102, 11.872], [10.437, 7.407, 7.477], [6.045, 1.274, 12.465], [5.292, 5.45, 5.946], [2.692, 6.386, 6.296], [2.718, 0.952, 9.47], [8.342, 5.941, 8.905], [6.915, 5.687, 9.711], [2.055, 4.224, 9.914], [0.071, 2.704, 6.638], [8.96, 0.892, 5.661], [2.545, 3.659, 12.704], [6.882, 5.43, 18.977], [2.336, 6.121, 11.788], [1.674, 10.202, 11.976], [9.948, 10.167, 6.129], [8.339, 5.241, 7.464], [8.464, 3.611, 5.446], [7.705, 1.41, 9.016], [0.011, 10.467, 12.046], [1.905, 10.366, 10.372], [5.258, 3.554, 11.689], [4.161, 2.634, 6.631], [5.199, 0.071, 7.78], [8.218, 5.172, 5.845], [0.951, 0.298, 6.126], [2.693, 2.35, 5.959], [10.4, 7.28, 5.846], [2.547, 5.174, 7.39], [3.906, 0.121, 8.758], [10.164, 8.883, 9.895], [8.208, 7.57, 8.746], [5.4, 6.366, 7.312], [3.919, 6.022, 5.262], [6.625, 0.3, 8.487], [1.715, 1.569, 8.288], [0.305, 4.492, 11.891], [4.995, 1.237, 6.653], [9.597, 8.398, 8.477], [3.162, 4.442, 8.717], [3.12, 7.67, 7.19], [1.366, 6.71, 5.445], [9.762, 5.679, 11.488], [5.247, 8.213, 18.092], [1.778, 9.667, 23.733], [1.779, 6.169, 23.738], [6.618, 5.563, 17.398], [8.61, 9.644, 13.732], [1.776, 2.666, 23.734], [0.2, 7.401, 15.869], [4.832, 2.689, 19.945], [4.092, 0.825, 19.577], [7.966, 1.023, 18.098], [10.102, 9.035, 14.848], [0.05, 6.205, 20.049], [10.114, 3.336, 14.978], [4.183, 4.419, 21.724], [8.162, 9.651, 19.888], [9.433, 4.425, 21.723], [2.929, 7.918, 23.309], [7.548, 3.974, 19.292], [1.416, 5.746, 16.516], [9.436, 7.917, 21.725], [8.151, 6.294, 19.528], [2.925, 0.917, 23.306], [6.704, 0.92, 21.921], [9.486, 4.513, 19.603], [0.343, 9.667, 22.204], [5.594, 6.169, 22.208], [1.509, 9.829, 17.972], [4.138, 7.933, 19.652], [9.43, 0.924, 21.721], [1.458, 4.419, 21.919], [9.469, 9.671, 23.672], [9.467, 2.672, 23.674], [5.561, 5.906, 19.941], [9.471, 6.169, 23.68], [0.097, 8.296, 17.754], [0.053, 0.933, 17.75], [4.311, 9.301, 16.542], [3.863, 4.471, 19.559], [6.708, 4.42, 21.918], [3.129, 6.385, 18.959], [2.25, 1.266, 18.924], [2.91, 9.424, 19.4], [4.179, 0.918, 21.724], [7.03, 6.168, 23.737], [4.22, 9.67, 23.682], [2.002, 3.929, 19.239], [3.943, 2.156, 12.468], [8.175, 0.919, 23.306], [0.196, 9.73, 19.946], [4.22, 6.166, 23.677], [8.179, 7.918, 23.308], [1.463, 7.918, 21.918], [2.926, 4.416, 23.308], [7.027, 2.671, 23.735], [6.71, 7.917, 21.92], [5.59, 2.67, 22.208], [7.029, 9.668, 23.735], [9.379, 0.765, 19.579], [3.556, 5.034, 15.256], [5.591, 9.668, 22.209], [4.256, 4.596, 17.619], [5.434, 9.734, 20.127], [0.34, 2.669, 22.205], [6.554, 5.562, 14.63], [8.177, 4.419, 23.308], [1.454, 0.918, 21.917], [6.781, 9.831, 18.288], [0.342, 6.17, 22.208], [4.986, 0.413, 17.878], [9.352, 7.987, 19.402], [4.185, 7.924, 21.727], [4.217, 2.668, 23.676], [9.018, 2.042, 16.388], [2.529, 8.062, 16.952], [3.259, 6.211, 16.773], [10.308, 2.61, 20.089], [2.6, 0.667, 12.859], [1.564, 4.288, 14.815], [5.456, 4.168, 15.841], [4.611, 7.329, 15.814], [2.674, 10.457, 16.522], [8.548, 4.606, 14.426], [7.333, 8.266, 14.113], [1.225, 2.7, 18.065], [8.279, 9.424, 11.759], [7.334, 3.029, 15.46], [1.975, 2.92, 16.458], [6.94, 7.36, 16.147], [6.729, 6.687, 12.9], [9.972, 3.592, 17.775], [5.166, 2.413, 14.431], [7.854, 0.847, 14.491], [1.19, 6.621, 14.122], [1.934, 8.68, 12.488]]}, "structure_after_r2SCAN": {"cell_angstrom": [10.5, 10.5, 29.0], "elements": "O Si O Si O O O Si Si Si Si O O O O O O O Si O O O O O O O O Si Si O O O Si Si Si Si O O O O O Si O Si Si O O Si O O O Si Si Si O O Si O O O O O O O O O O Si Si O O Si O O O O Hf O Hf O Hf O O O O O O O Hf O O O O Hf O Hf Hf Hf Hf Hf O O O O O O O O Hf Hf O O O O O O O O Hf Hf O O Hf O Hf O O Hf O Hf O Hf O O Hf O Hf O Hf Hf O Hf O O Lu O Nb O O Lu Lu O O Lu O Nb O O O Lu Lu O O O O O", "tags": "1110001101110111100011001101110100101100111100011110000000010000010000011221121111111212211212212211222212111121112221121222222221121121221211221111111111111111111111", "positions_angstrom": [[8.467, 5.468, 12.357], [6.701, 1.944, 13.999], [7.108, 2.44, 10.11], [8.991, 2.382, 6.365], [5.299, 9.043, 7.265], [9.316, 6.219, 5.28], [9.004, 6.273, 15.542], [9.44, 10.006, 10.793], [4.609, 7.704, 7.848], [1.922, 4.557, 11.464], [6.519, 2.608, 11.584], [3.37, 1.901, 10.554], [9.418, 9.768, 7.627], [7.881, 8.15, 17.672], [9.545, 5.479, 9.852], [5.13, 6.506, 11.608], [4.326, 5.208, 9.453], [3.86, 3.095, 8.153], [1.38, 1.75, 6.724], [6.755, 5.609, 5.272], [6.163, 9.418, 16.072], [4.906, 7.681, 9.41], [10.026, 8.776, 5.278], [5.055, 3.831, 6.013], [7.521, 2.963, 12.87], [8.932, 0.71, 9.83], [8.08, 2.36, 7.719], [5.365, 6.248, 10.07], [1.381, 7.146, 12.543], [10.413, 7.067, 11.816], [10.437, 7.407, 7.477], [6.012, 1.216, 12.382], [5.292, 5.45, 5.946], [2.692, 6.386, 6.296], [2.705, 0.934, 9.457], [8.342, 5.941, 8.905], [6.917, 5.726, 9.755], [2.048, 4.196, 9.89], [0.071, 2.704, 6.638], [8.96, 0.892, 5.661], [2.544, 3.631, 12.662], [6.744, 5.323, 18.824], [2.325, 6.11, 11.715], [1.639, 10.177, 11.952], [9.948, 10.167, 6.129], [8.339, 5.241, 7.464], [8.464, 3.611, 5.446], [7.702, 1.408, 9.002], [-0.024, 10.436, 12.03], [1.881, 10.35, 10.353], [5.228, 3.528, 11.664], [4.161, 2.634, 6.631], [5.199, 0.071, 7.78], [8.218, 5.172, 5.845], [0.951, 0.298, 6.126], [2.693, 2.35, 5.959], [10.4, 7.28, 5.846], [2.547, 5.174, 7.39], [3.906, 0.121, 8.758], [10.183, 8.88, 9.881], [8.208, 7.57, 8.746], [5.4, 6.366, 7.312], [3.919, 6.022, 5.262], [6.625, 0.3, 8.487], [1.715, 1.569, 8.288], [0.323, 4.458, 11.874], [4.995, 1.237, 6.653], [9.597, 8.398, 8.477], [3.162, 4.442, 8.717], [3.12, 7.67, 7.19], [1.366, 6.71, 5.445], [9.772, 5.625, 11.449], [5.128, 8.097, 17.946], [1.613, 9.528, 23.575], [1.614, 6.03, 23.58], [6.494, 5.474, 17.247], [8.579, 9.567, 13.637], [1.611, 2.527, 23.576], [0.119, 7.295, 15.759], [4.714, 2.541, 19.809], [3.953, 0.692, 19.43], [7.835, 0.908, 17.952], [10.056, 8.943, 14.747], [-0.096, 6.067, 19.887], [10.036, 3.212, 14.851], [4.018, 4.28, 21.566], [8.015, 9.527, 19.744], [9.268, 4.286, 21.565], [2.764, 7.778, 23.151], [7.393, 3.86, 19.132], [1.316, 5.63, 16.403], [9.271, 7.778, 21.566], [8.01, 6.181, 19.376], [2.76, 0.778, 23.148], [6.539, 0.78, 21.763], [9.329, 4.384, 19.451], [0.178, 9.528, 22.046], [5.429, 6.03, 22.05], [1.389, 9.707, 17.832], [4.002, 7.815, 19.489], [9.265, 0.784, 21.563], [1.293, 4.28, 21.761], [9.304, 9.532, 23.514], [9.302, 2.532, 23.516], [5.432, 5.776, 19.792], [9.306, 6.03, 23.522], [-0.021, 8.171, 17.625], [-0.076, 0.798, 17.607], [4.172, 9.188, 16.374], [3.753, 4.321, 19.405], [6.543, 4.281, 21.76], [3.029, 6.236, 18.809], [2.122, 1.126, 18.77], [2.773, 9.302, 19.274], [4.014, 0.779, 21.566], [6.865, 6.029, 23.579], [4.055, 9.531, 23.524], [1.888, 3.794, 19.111], [3.909, 2.114, 12.442], [8.01, 0.78, 23.148], [0.05, 9.602, 19.807], [4.055, 6.027, 23.519], [8.014, 7.779, 23.15], [1.298, 7.779, 21.76], [2.761, 4.277, 23.15], [6.862, 2.532, 23.577], [6.545, 7.778, 21.762], [5.425, 2.531, 22.05], [6.864, 9.528, 23.576], [9.24, 0.631, 19.426], [3.457, 4.911, 15.145], [5.426, 9.528, 22.051], [4.158, 4.429, 17.483], [5.294, 9.603, 19.976], [0.175, 2.53, 22.047], [6.49, 5.487, 14.49], [8.012, 4.28, 23.149], [1.289, 0.779, 21.759], [6.647, 9.717, 18.137], [0.177, 6.031, 22.05], [4.832, 0.274, 17.731], [9.213, 7.867, 19.247], [4.02, 7.785, 21.569], [4.052, 2.529, 23.518], [8.942, 1.896, 16.243], [2.427, 7.939, 16.88], [3.156, 6.091, 16.665], [10.178, 2.474, 19.932], [2.548, 0.653, 12.84], [1.476, 4.168, 14.705], [5.381, 4.104, 15.709], [4.481, 7.207, 15.685], [2.503, 10.314, 16.342], [8.484, 4.513, 14.346], [7.318, 8.185, 14.005], [1.098, 2.577, 17.944], [8.243, 9.378, 11.666], [7.256, 2.938, 15.372], [1.864, 2.797, 16.347], [6.823, 7.272, 15.999], [6.729, 6.618, 12.767], [9.841, 3.471, 17.636], [5.104, 2.296, 14.358], [7.802, 0.752, 14.416], [1.165, 6.561, 14.043], [1.915, 8.654, 12.452]]}, "run_times": ["melt and quench of 2 cells with the learned potential PET-MAD, 64 runs (166 atoms): 3,004 to 6,030 s each on 4 vCPUs (AMD EPYC).", "r²SCAN relaxation, 127 runs (166 atoms): 113 to 1,209 s each on 16 vCPUs (AMD EPYC, Intel Xeon).", "HSE06 single point, 4 runs (166 atoms): 428 to 587 s each on 16 vCPUs (AMD EPYC)."]}